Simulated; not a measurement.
{"formula": "LaZnAsO", "space_group": "P4/nmm", "property": "point defect", "of": {"defect": "F on O's site"}, "method": {"name": "r²SCAN supercell at one k-point, searched from several starting structures in PBEsol, relaxed in VASP, given its energies by single points in our DFT code, corrected for its size, and set against HSE06's band edges", "program": "VASP 6.6.1 for the supercells' structures, with our DFT code for their energies, our DFT code for the band edges and the permittivity, and pydefect 0.10.1 for the correction", "known_error": "Twenty donors' levels were 0.15 eV from measured ones on average, but the seven deeper than 0.1 eV were 0.4 off and the worst 1.4; formation energies were 0.5 eV off for Schottky and Frenkel pairs, nearly all in halides, and a like calculation of neutral oxygen vacancies was 0.8 eV off. All those tests but the oxygen vacancies' had VASP's energies for the supercells, and not our DFT code's. The cells weren't relaxed again in our DFT code, which would usually change the energies only slightly."}, "notes": ["Charges from +1 to −1 were calculated, in a supercell of 64 atoms whose images lie 11.6 Å apart. There, at one mean-value k-point, away from Γ, VASP relaxed eight defect structures with PBEsol, and then, with r²SCAN, the best at each charge that the defect held. A relaxation stops, often at its first step in the second functional, once it is predicted to gain under 4 meV more in the first or 8 meV in the second, and that gain is counted. One that runs out of steps may have up to 50 meV left. The size correction (after Kumagai and Oba) uses a static permittivity of 20 to 26 by axis.", "Only the nearest neighbours are listed, so longer bonds may be left out."], "caution": "Some of these results are doubtful; see the notes after them.", "values": {"host_band_gap_eV": 1.31, "stable_charges": [1, 0], "further_charges_may_be_stable": true, "transition_levels": [{"charges": "+1/0", "above_valence_band_eV": 1.3, "below_conduction_band_eV": 0.01, "kind": "shallow donor"}], "formation_energy_with_fermi_level_at_valence_band_top_eV": {"+1": -0.84, "0": 0.46}, "formation_energy_with_fermi_level_in_mid_gap_eV": -0.19, "growth_for_these_energies": {"favours_the_defect": "most", "chemical_potentials_from_elements_at_0_K_eV": {"F": -5.0, "O": -4.63}, "in_equilibrium_with": ["solid LaZn₃As₃ (structure by analogy)", "solid LaAs from the Materials Project", "solid LaF₃ from the Materials Project", "solid LaZn₁₃ from the Materials Project"]}}, "structure": {"origin_choice": 2, "cell": {"a": 4.09, "c": 9.109}, "sites": [["La", "2c", 0.25, 0.25, 0.3662], ["Zn", "2a", 0.75, 0.25, 0], ["As", "2c", 0.25, 0.25, 0.8314], ["O", "2b", 0.75, 0.25, 0.5]], "relaxed_in": "r²SCAN", "starting_structure": "a calculated one from the Materials Project"}, "ground_state": {"method": "r²SCAN", "program": "our DFT code", "energy_above_hull_meV_per_atom": 0, "magnetic_order": "none"}, "notes_on_the_results": {"notes": ["Aligned by the mean electrostatic potential, HSE06's valence-band top lies 0.22 eV below r²SCAN's, and its conduction-band bottom 0.21 eV above r²SCAN's, whose gap is 0.88 eV with the supercell's settings. Unless it is said below, a deep level stays put while those edges move, so its depth changes by that edge's shift.", "The formation energies and levels are from single points in our DFT code with r²SCAN, at the same k-point, on the structures that VASP relaxed: the perfect cell's and the defect's at a charge of +1. The elements' energies are our DFT code's too, as the chemical potentials are. The structures, the spins, the orbitals that decide which states count and the band masses are VASP's. So are r²SCAN's own gap and band edges above.", "The level (+1/0) is shallow: no deeper state of its electron was found by a search that began in PBEsol, and a hydrogen-like model with a calculated band mass of 0.25 free-electron masses binds it by under 0.01 eV.", "At a charge of +1, it has 4 La at 2.51 Å and 4 O at 2.84 Å, where O had 4 La at 2.38 Å and 4 O at 2.89 Å.", "At a charge of −1 the extra electrons spread widely from each of the search's usual starting structures that settled in PBEsol, whose conduction band lies too low. So three distorted starting structures were relaxed again at a k-point where that band lies 0.68 eV higher. None gave a settled structure with those electrons localised in the gap. A DX centre isn't ruled out.", "F₂ and O₂ are taken as no richer than at 1000 K and 1 bar, and all else is at 0 K. With the Fermi level less than 0.84 eV above the valence-band top its energy is below zero, so it would form until it had pushed the Fermi level back.", "The remaining notes are on the crystal's structure and ground state.", "At its size, the gap in r²SCAN is typically 20 to 40% too narrow, by our tests, and can be under half the real one."]}, "run_times": {"this_property": ["Our DFT code, r²SCAN single point, 3 runs: from 7 s (8 atoms, 64 k-points) to 84 s (64 atoms, 1 k-point) on 4 vCPUs, summing to 2.5 min.", "Our DFT code, HSE06 single point with band energies (8 atoms, 147 k-points, bands at 3 k-points): 74 s on 16 vCPUs (AMD EPYC).", "Our DFT code, r²SCAN single point with band energies (8 atoms, 128 k-points, bands at 4 k-points): 8 s on 4 vCPUs (AMD EPYC).", "Our DFT code, r²SCAN DFPT Γ-point phonons, permittivity and Born charges with their ground state (8 atoms, 144 k-points, 1,152-point k-mesh for the density and further k-points of its own for the field's response): 57 s on 16 vCPUs (AMD EPYC).", "pydefect, finite-size charge corrections, 7 runs: 1 to 2 s each on 4 vCPUs (AMD EPYC), summing to 13 s.", "Its runs, timed or not, include those on the perfect crystal, and any on an element, but not those behind its hull of competing phases."]}}